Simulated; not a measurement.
{"what": "The passage of one He atom from the gas through graphene with a six-atom hole (one ring).", "series": ["Gases through graphene with a six-atom hole (one ring) (the gas changes)", "He through openings in graphene (the opening changes)", "He through sheets with a six-atom hole (one ring) (the sheet changes)"], "method": "Plane-wave PAW DFT in VASP 6.6.1, with Gaussian smearing of 0.05 eV, and a correction of the energy for the cell's dipole. Structures, and every value that names no other method, are from r²SCAN+rVV10 on a shifted 2×2 k-mesh, at its own lattice constant. Structures, paths and vibrations are on quicker settings (450 eV, coarser grids and softer datasets), and the values under energies are single points at 500 eV. At each minimum and top the next lower total moment was tried too. So was the next higher, if the free guest and the empty sheet have that much, if moments were opposed, or if the gap for turning a spin was under 1.2 eV. Where a low-lying state had two or more unpaired electrons on separate atoms, one start with those opposed was tried as well. The values of HSE06+D3(BJ), rev-vdW-DF2, RPBE+D3(0) are single points at those structures, from r²SCAN+rVV10's lowest spin state and any of another total within 0.4 eV, and not their own minima or saddles. HSE06's coarse exchange grid moves a helium atom's energy with its place, so each of its values counts from the lone atom at that same place. D3 is added by the library dftd3, with no three-body term. Each value under energies includes the change that r²SCAN+rVV10 gave on a shifted 4×4 k-mesh. The periodic cell is neutral, with one guest, and the sheet free-standing, with no substrate or field. Spin is collinear, with no spin–orbit coupling. Energies are static, with no zero-point or thermal terms, except where they say so.", "search": "The learned potential PET-MAD-S 1.6 proposed the structures. It relaxed the gas from 36 random places and turns within the sheet, each at a fixed height and within 3.0 Å of the defect's middle, and from ten above it. From 1 of the lowest of those in which the gas and the sheet stayed whole, it pulled the gas out to both sides, which gave 1 whole way through. r²SCAN+rVV10 followed the lowest from end to end, by our own optimiser: each image was relaxed across the path, with a spring to its proposed place, and the saddles of any highest humps were then converged with no spring. A saddle's order was tested only in the gas's own vibrations. Minima were relaxed in r²SCAN+rVV10 with every atom free and the cell fixed. No way was tried on which the gas comes out in pieces or changes atoms with the sheet, and reactions weren't searched for, so a lower route or minimum may exist.", "lab_check": "This kind missed four of its five marks against measurements, in r²SCAN+rVV10, one of them only for want of two rates. The barriers out of bilayer silica's cage for Ar, Kr and Xe are 1% under, 11% over and 22% over those that we infer from release temperatures on Ru (Zhong et al., Adv. Funct. Mater. 29, 1806583), so their rise from Ar to Xe is 57% too steep. Ten wells on graphene are 19% deeper in all than values scaled from graphite's, and neon's twice as deep. Three wells' heights are within 4%. Of twelve measured limits on rates through perfect sheets, ten are met, and for two we have no rate. We found no measured barrier for a known vacancy, boundary or hole, so those are unchecked.", "known_errors": "The search can miss a lower path or minimum. Eight random cases were searched again, harder and from another seed: seven gave the same within 2 meV, and one a top 16% higher. In cells 1.8 times as large, three cases on graphene and h-BN had tops and wells within 7%. The other functionals are at the main one's lattice constant, so part of their spread is strain. In graphene and h-BN, RPBE gains about 0.8 eV for each Å by which the sheet's bonds lengthen in all, which can be most of a low barrier, and rev-vdW-DF2 a third of that. On the chalcogenides that turns the relaxations' noise into up to 0.01 eV, or all of helium's well. ", "definitions": "Energies count from the free, relaxed gas and the empty sheet, unless they say otherwise. The path runs from above the sheet to below it. A height is that of the gas's centre of mass over the sheet's middle plane, as that lies about the opening. A well is a minimum in which the gas is whole, and none of its atoms lies within 1.2 times their covalent radii's sum of one of the sheet's. A minimum that fails that test counts as bonded, but for a noble gas's. The energy that is simply called the well's is that of the lowest before the path's first hump, or where the faces are alike, of any deeper one after its last, whose mirror image would come first. One within the opening is any between the first and last humps, and can lie outside the sheet. The contacts are the shortest, and the tightest for the atoms' covalent radii, and needn't be whole shells. An element's widening is the mean move, away from the gas and within the sheet's plane, of its atom that is nearest to the gas and any up to 0.3 Å further.", "empty_sheet": {"cell": "C66", "lattice_constant_A": 2.456, "faces_are_alike": true, "widest_straight_channel_radius_to_the_nuclei_A": 2.92, "buckling_A": 0.0, "cell_moment_muB": 0, "largest_opposed_moments_in_the_atoms'_spheres_muB": {"r²SCAN+rVV10": [0.58, -0.58], "HSE06+D3(BJ)": [0.58, -0.58], "rev-vdW-DF2": [0.51, -0.51], "RPBE+D3(0)": [0.52, -0.52]}, "about": "It was relaxed from the lowest form that an earlier search, in our DFT code, had found from starts near the plain cut. One whose atoms have hopped to other sites could be lower.", "largest_move_as_the_opening_relaxed_A": 0.09}, "free_gas": {"moment_muB": 0}, "energies": {"top_over_the_free_gas_eV": {"r²SCAN+rVV10": 0.11, "HSE06+D3(BJ)": 0.07, "rev-vdW-DF2": 0.137, "RPBE+D3(0)": 0.115}, "well_over_the_free_gas_eV": {"r²SCAN+rVV10": -0.01, "HSE06+D3(BJ)": -0.02, "rev-vdW-DF2": -0.018, "RPBE+D3(0)": -0.028}, "top_over_the_well_eV": {"r²SCAN+rVV10": 0.121, "HSE06+D3(BJ)": 0.09, "rev-vdW-DF2": 0.156, "RPBE+D3(0)": 0.143}}, "agreement": {"top_over_the_free_gas": "The 4 functionals span 0.067 eV (61% of r²SCAN+rVV10's value), and agree on the sign.", "well_over_the_free_gas": "The 4 functionals span 0.018 eV (180% of r²SCAN+rVV10's value), and agree on the sign."}, "the_gas's_vibrations_per_cm": {"about": "Harmonic, with the sheet held still, and negative where imaginary. Those under about 100 are within the noise.", "at_the_top": [150, 186], "along_the_path": -127}, "what_zero_point_energy_would_add_to_the_top_eV": 0.021, "rates": {"about": "Passages a second through one opening, from the gas at 1 bar, by harmonic transition-state theory with no tunnelling: the prefactor times exp(−top/kT). The prefactor has the ideal gas's free energy, and its vibrations and zero-point energy, free and at the top, with the sheet held still and soft or imaginary modes taken as at least 50 cm⁻¹. It counts one saddle, however many alike there are, and assumes that the opening is empty, so it's rough, by a factor of ten or more. A method whose rate would exceed that at which the gas arrives at the channel is left out.", "at_25_C": {"the_gas's_entropy_J_per_mol_K": 126, "log10_of_arrivals_per_s": 9.3, "log10_of_the_prefactor_per_s": 7.5, "log10_of_the_rate_per_s": {"r²SCAN+rVV10": 5.6, "HSE06+D3(BJ)": 6.3, "rev-vdW-DF2": 5.1, "RPBE+D3(0)": 5.5}, "spread_in_decades": 1.1}, "at_400_C": {"the_gas's_entropy_J_per_mol_K": 143, "log10_of_arrivals_per_s": 9.1, "log10_of_the_prefactor_per_s": 7.6, "log10_of_the_rate_per_s": {"r²SCAN+rVV10": 6.8, "HSE06+D3(BJ)": 7.1, "rev-vdW-DF2": 6.6, "RPBE+D3(0)": 6.8}, "spread_in_decades": 0.5}}, "well_before_the_top": {"height_A": 2.46, "from_the_axis_A": 0.01, "closest_contacts_A": ["He to C 3.81", "He to C 3.81", "He to C 3.82", "He to C 3.82", "He to C 3.82", "He to C 3.83"], "bader_charge_e": -0.01, "largest_move_of_a_sheet_atom_A": 0.0, "cell_moment_muB": 0, "largest_opposed_moments_in_the_atoms'_spheres_muB": {"r²SCAN+rVV10": [0.58, -0.58], "HSE06+D3(BJ)": [0.58, -0.58], "rev-vdW-DF2": [0.51, -0.51], "RPBE+D3(0)": [0.52, -0.52]}}, "top_of_the_path": {"height_A": -0.01, "from_the_axis_A": 0.0, "closest_contacts_A": ["He to C 2.93", "He to C 2.93", "He to C 2.93", "He to C 2.93", "He to C 2.93", "He to C 2.93"], "bader_charge_e": -0.02, "widening_A": {"C": 0.0}, "largest_move_of_a_sheet_atom_A": 0.0, "cell_moment_muB": 0, "largest_opposed_moments_in_the_atoms'_spheres_muB": {"r²SCAN+rVV10": [0.59, -0.59], "HSE06+D3(BJ)": [0.59, -0.59], "rev-vdW-DF2": [0.52, -0.52], "RPBE+D3(0)": [0.53, -0.53]}, "energy_of_deforming_the_sheet_alone_eV": 0.0}, "path": {"about": "In r²SCAN+rVV10 on the quicker settings and the coarser mesh, with the smearing's entropy. Here energies count from the first image, in which the gas is already near the sheet, at about -0.01 eV from the free gas. The images include the saddles that were climbed. The others are only roughly relaxed, on springs, and can lie a few per cent over those. Of two humps that mirror each other only one was climbed.", "images_height_A": [3.0, 2.46, 1.91, 1.36, 0.81, -0.01, -0.82, -1.36, -1.91, -2.46, -3.0], "images_eV": [0.0, 0.0, 0.0, 0.02, 0.07, 0.12, 0.07, 0.02, 0.0, 0.0, 0.0], "saddles": [{"height_A": -0.01, "eV": 0.12}]}, "structures": {"about": "Cartesian positions in Å, from r²SCAN+rVV10, of the guest and then of 24 of the sheet's atoms about its way.", "cell": [[14.737, 0.0, 0.0], [-7.368, 12.762, 0.0], [0.0, 0.0, 14.0]], "empty": ["C -1.22 3.55 0.00", "C 0.00 2.92 0.00", "C -1.23 4.97 0.00", "C 2.46 -2.83 0.00", "C 2.53 -1.46 0.00", "C 2.53 1.46 0.00", "C 3.68 0.71 0.00", "C 1.22 3.55 0.00", "C 2.46 2.83 0.00", "C 3.68 -0.71 0.00", "C -3.69 -3.55 0.00", "C -4.92 -1.42 0.00", "C -4.92 1.42 0.00", "C -3.68 0.71 0.00", "C -2.46 -2.83 0.00", "C -1.22 -3.55 0.00", "C -3.68 -0.71 0.00", "C -2.53 -1.46 0.00", "C -2.53 1.46 0.00", "C -3.69 3.55 0.00", "C -2.46 2.83 0.00", "C 1.23 -4.97 0.00", "C 0.00 -2.92 0.00", "C 1.22 -3.55 0.00"], "well_before_the_top": ["He 0.00 -0.01 2.45", "C -1.22 3.55 0.00", "C 0.00 2.92 0.00", "C -1.23 4.97 0.00", "C 2.46 -2.83 0.00", "C 2.53 -1.46 0.00", "C 2.53 1.46 0.00", "C 3.68 0.71 0.00", "C 1.22 3.55 0.00", "C 2.46 2.83 0.00", "C 3.68 -0.71 0.00", "C -3.69 -3.55 0.00", "C -4.92 -1.42 0.00", "C -4.92 1.42 0.00", "C -3.68 0.71 0.00", "C -2.46 -2.83 0.00", "C -1.22 -3.55 0.00", "C -3.69 -0.71 0.00", "C -2.53 -1.46 0.00", "C -2.53 1.46 0.00", "C -3.69 3.55 0.00", "C -2.46 2.83 0.00", "C 1.23 -4.97 0.00", "C 0.00 -2.92 0.00", "C 1.22 -3.55 0.00"], "top_of_the_path": ["He 0.00 0.00 -0.01", "C -1.22 3.55 0.00", "C 0.00 2.93 0.00", "C -1.23 4.97 0.00", "C 2.46 -2.83 0.00", "C 2.54 -1.46 0.00", "C 2.54 1.46 0.00", "C 3.69 0.71 0.00", "C 1.23 3.55 0.00", "C 2.46 2.84 0.00", "C 3.69 -0.71 0.00", "C -3.69 -3.55 0.00", "C -4.92 -1.42 0.00", "C -4.92 1.42 0.00", "C -3.69 0.71 0.00", "C -2.46 -2.83 0.00", "C -1.22 -3.55 0.00", "C -3.69 -0.71 0.00", "C -2.54 -1.46 0.00", "C -2.54 1.46 0.00", "C -3.69 3.55 0.00", "C -2.46 2.83 0.00", "C 1.23 -4.97 0.00", "C 0.00 -2.93 0.00", "C 1.22 -3.55 0.00"]}, "run_times": ["r²SCAN+rVV10 relaxations of the perfect sheet's unit in VASP, at eight lattice constants (2 atoms): 292 s on 8 vCPUs (AMD EPYC).", "r²SCAN+rVV10 relaxation in VASP, with any trials of other spin states, 5 runs (66 to 67 atoms): 1,031 to 6,075 s each on 16 vCPUs (AMD EPYC).", "a search for resting places and paths, by the learned potential PET-MAD-S 1.6 (67 atoms): 124 s on 8 vCPUs (Intel Xeon).", "r²SCAN+rVV10 relaxation of one image across its path, in VASP, 12 runs (67 atoms): 682 to 2,212 s each on 16 vCPUs (AMD EPYC, Intel Xeon).", "r²SCAN+rVV10 search for a saddle in VASP, with the guest's vibrations and any trials of other spin states there (67 atoms): 3,021 s on 16 vCPUs (AMD EPYC).", "single points in VASP, with any trials of other spin states, by r²SCAN+rVV10, rev-vdW-DF2, RPBE+D3(0), 3 runs (66 to 67 atoms): 5,243 to 8,111 s each on 16 vCPUs (AMD EPYC).", "single points in VASP, with any trials of other spin states, by r²SCAN+rVV10, HSE06+D3(BJ), 3 runs (66 to 67 atoms): 2,584 to 5,031 s each on 32 vCPUs (AMD EPYC).", "single points in VASP, with any trials of other spin states, by r²SCAN+rVV10, HSE06+D3(BJ), 3 runs (1 atoms): 85 to 93 s each on 8 vCPUs (AMD EPYC).", "single points in VASP, with any trials of other spin states, by r²SCAN+rVV10 (66 atoms): 2,065 s on 16 vCPUs (AMD EPYC).", "single points in VASP, with any trials of other spin states, by r²SCAN+rVV10, rev-vdW-DF2, RPBE+D3(0) (1 atoms): 152 s on 8 vCPUs (AMD EPYC).", "single points in VASP, with any trials of other spin states, by r²SCAN+rVV10 (1 atoms): 49 s on 8 vCPUs (AMD EPYC)."]}